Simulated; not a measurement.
{"formula": "ZnO", "space_group": "P6_3mc", "property": "a dopant's or impurity's charge states, levels and formation energy", "of": {"defect": "Br on O's site"}, "series": ["Guests on O's site in ZnO (P6_3mc)", "Br on O's site in different crystals"], "results": {"r²SCAN": {"method": {"name": "r²SCAN supercell at one k-point, searched from several starting structures in PBEsol, corrected for its size, and set against HSE06's band edges, with the energies of the states that are stable or nearly so from a larger supercell of 140 atoms", "program": "VASP 6.6.1 for the supercells and the alignment of the band edges, and our DFT code for the host's permittivities, gap in HSE06 and competing phases, with our own scripts for the search, the relaxations and the size correction", "known_error": "As it's run here, 16 levels of single donors were 0.12 eV from measured ones on average, or 39% of their mean depth. It gave no value for 4 more, which may be the harder ones. The tests of the method as it's run here weren't blind: the calculation, and our rules for which values count, were refined after results on those cases had been seen, though nothing was fitted to them. With earlier builds and no larger supercell, a blind test missed our pass mark on 20 donors, whose depths were 0.15 eV from measured ones on average (75% of the mean depth). Formation energies were checked only for 8 interstitial 3d metals in Si, and were 0.43 eV (16%) from measured ones on average, and mostly too low.", "formation_energies": "They are VASP's, all lowered by 0.19 eV, which is our DFT code's difference from it on single points at a charge of +1, each with its own elements. That is because VASP's PAW files here are lighter."}, "values": {"host_band_gap_in_HSE06_eV": 2.54, "stable_charges": [1, 0], "further_charges_may_be_stable": true, "transition_levels": [{"charges": "+1/0", "rests_on": "a hydrogen-like model with r²SCAN's band mass", "above_valence_band_eV": 2.51, "below_conduction_band_eV": 0.03, "kind": "shallow donor"}], "formation_energy_with_fermi_level_at_valence_band_top_eV": {"+1": -1.26, "0": 1.25}, "formation_energy_with_fermi_level_in_mid_gap_eV": 0.01, "growth_for_these_energies": {"favours_the_defect": "most", "chemical_potentials_from_elements_at_0_K_eV": {"Br": -1.57, "O": -3.28}, "in_equilibrium_with": ["elemental Zn", "solid ZnBr₂ from the Materials Project"]}}, "bader_charges": {"method": "Bader's partition of r²SCAN's density in our DFT code, on VASP's structures and spins, in units of e. They are usually much smaller than formal charges.", "by_the_cell's_charge": {"+1": {"guest": -0.54, "atom_that_it_replaces": -1.29, "nearest_neighbours": [{"element": "Zn", "count": 4, "mean_charge": 1.24, "in_the_perfect_crystal": 1.29}]}}}, "second_code": {"method": "Our DFT code repeated the stable states in r²SCAN as single points on VASP's structures and spins, with its own PAW files and its own energies of the elements. It then searched each for a lower electronic state, with the spin free and the atoms held. The structures, the band edges, any change in a larger supercell and any hydrogen-like estimate are taken from the first calculation, so those aren't checked.", "formation_energy_from_the_elements_in_mid_gap": {"VASP_eV": 1.92, "dft_eV": 1.73, "difference_as_percent": -9.9}, "search_by_charge": {"+1": "It found no state more than 0.05 eV lower."}}}, "HSE06": {"method": {"name": "HSE06 supercell at one k-point, with the atoms relaxed from where r²SCAN left them after a search in PBEsol, and corrected for its size, with r²SCAN's changes of energy in a larger supercell of 140 atoms", "program": "Our DFT code, after the semilocal runs in VASP 6.6.1, with our own scripts for the search, the relaxations and the size correction", "known_error": "As it's run here, 19 levels of single donors were 0.10 eV from measured ones on average, or 32% of their mean depth. It gave no value for 1 more, which may be the harder ones. The tests of the method as it's run here weren't blind: the calculation, and our rules for which values count, were refined after results on those cases had been seen, though nothing was fitted to them. With an earlier build of VASP, no larger supercell and the atoms held, a blind test missed our pass mark on 20 donors, whose depths were 0.13 eV from measured ones on average (59% of the mean depth)."}, "values": {"host_band_gap_eV": 2.54, "stable_charges": [1, 0], "further_charges_may_be_stable": true, "transition_levels": [{"charges": "+1/0", "rests_on": "a hydrogen-like model with r²SCAN's band mass", "above_valence_band_eV": 2.51, "below_conduction_band_eV": 0.03, "kind": "shallow donor"}]}}, "DD-RSH-CAM": {"method": {"name": "DD-RSH-CAM supercell at one k-point, with the atoms relaxed from where r²SCAN left them after a search in PBEsol, and corrected for its size, with r²SCAN's changes of energy in a larger supercell of 140 atoms", "program": "Our DFT code, after the semilocal runs in VASP 6.6.1, with our own scripts for the search, the relaxations and the size correction", "known_error": "As it's run here, 20 levels of single donors were 0.15 eV from measured ones on average, or 50% of their mean depth, and mostly too deep. The tests of the method as it's run here weren't blind: the calculation, and our rules for which values count, were refined after results on those cases had been seen, though nothing was fitted to them. With an earlier build of VASP, no larger supercell and the atoms held, a blind test missed our pass mark on 17 donors, whose depths were 0.19 eV from measured ones on average (79% of the mean depth)."}, "values": {"host_band_gap_eV": 3.94, "stable_charges": [1, 0], "further_charges_may_be_stable": true, "transition_levels": [{"charges": "+1/0", "rests_on": "a hydrogen-like model with r²SCAN's band mass", "above_valence_band_eV": 3.91, "below_conduction_band_eV": 0.03, "kind": "shallow donor"}]}}}, "agreement": "The functionals r²SCAN, HSE06 and DD-RSH-CAM agree that this defect can turn positive (a donor level), and that it is stable at a charge of +1 and 0. A level counts here however deep it is, and needn't dope the crystal. Further charges may be stable in each. The one level that can be compared is (+1/0): r²SCAN, HSE06 and DD-RSH-CAM make it shallow by the same hydrogen-like model, and differ by under 1% of the gap. These results aren't independent: the hybrids start from r²SCAN's structures and spins, or from each other's, and try no other charge, and r²SCAN takes HSE06's band edges.", "formation_energy_from_the_elements_in_mid_gap": {"about": "The guest comes from its element at 0 K, and any atom that it replaces returns to its own, so no compound limits their chemical potentials. The Fermi level is in the middle of HSE06's gap, and each method has its own lowest charge there. The elements have r²SCAN's structures and magnetic orders in each method, but for weak moments and moves worth under 0.05 eV, and any change that r²SCAN found in a larger supercell is added in each. Unless it's noted otherwise, the r²SCAN and rev-vdW-DF2 values are VASP's, shifted by our DFT code's difference from it on single points in r²SCAN. The HSE06 value comes from the same code and supercells as its levels, with no dispersion forces. The rev-vdW-DF2 value comes from single points in VASP on r²SCAN's structures and spins, at each charge within 0.5 eV of the lowest in r²SCAN. HSE06's and rev-vdW-DF2's formation energies haven't been checked against measurements.", "r²SCAN": {"program": "VASP, shifted towards our DFT code", "charge": 1, "energy_eV": 1.73}, "HSE06": {"program": "our DFT code", "charge": 1, "energy_eV": 1.74, "by_charge_with_fermi_level_at_valence_band_top_eV": {"+1": 0.46}}, "rev-vdW-DF2": {"program": "VASP, shifted towards our DFT code", "charge": 1, "energy_eV": 2.0}, "agreement": {"on_the_sign": "they agree", "spread_eV": 0.27, "spread_as_percent_of_the_mean_size": 15}}, "explaining_quantities": {"about": "These are for the first supercell, and the charges that came out stable, except those whose energy is only an estimate. Each functional relaxes from the last one's structure, and stops once it's predicted to gain under 8 meV more (16 in r²SCAN, after its first step), so distances may be a few hundredths of an Å off its own minimum, or still the last one's. One k-point can split bonds that should be equal, by as much as 6% for a soft centre in a narrow gap, and so a splitting of that size doesn't show a real distortion. A guest's move off its site may be false too. Orbitals are Kohn–Sham ones at the supercell's one k-point, which misses the band edges, and count from that functional's own valence-band top with no correction for the cell's charge, so they aren't transition levels. The nearest atoms needn't all be bonded.", "host_band_edges_on_r²SCAN's_structure_with_the_mean_potentials_aligned": {"r²SCAN": {"valence_band_top_eV": 0.0, "conduction_band_bottom_eV": 1.23}, "HSE06": {"valence_band_top_eV": -0.91, "conduction_band_bottom_eV": 1.63}}, "host_static_permittivity_in_r²SCAN_principal_values": [8.8, 8.8, 9.7], "r²SCAN": {"moments_and_shares": "within VASP's atomic spheres", "nearest_atoms_of_the_replaced_atom_Å": {"Zn": [1.97, 1.97, 1.97, 1.98]}, "by_charge": {"+1": {"nearest_atoms_Å": {"Zn": [2.42, 2.42, 2.43, 2.49]}, "guest_off_its_site_Å": 0.07, "largest_move_of_a_host_atom_Å": 0.58, "the_cell's_moment_μB": 0, "highest_filled_orbital": {"eV": -0.13, "percent_on_the_guest": 0}, "lowest_empty_orbital": {"eV": 2.13, "percent_on_the_guest": 1}}}}, "HSE06": {"moments_and_shares": "Hirshfeld's and Voronoi's, in our DFT code", "nearest_atoms_of_the_replaced_atom_Å": {"Zn": [1.97, 1.97, 1.97, 1.98]}, "by_charge": {"+1": {"nearest_atoms_Å": {"Zn": [2.42, 2.42, 2.42, 2.47]}, "guest_off_its_site_Å": 0.09, "largest_move_of_a_host_atom_Å": 0.58, "the_cell's_moment_μB": 0, "highest_filled_orbital": {"eV": -0.16, "percent_on_the_guest": 1}, "lowest_empty_orbital": {"eV": 3.41, "percent_on_the_guest": 1}}}}, "DD-RSH-CAM": {"moments_and_shares": "Hirshfeld's and Voronoi's, in our DFT code", "nearest_atoms_of_the_replaced_atom_Å": {"Zn": [1.97, 1.97, 1.97, 1.98]}, "by_charge": {"+1": {"nearest_atoms_Å": {"Zn": [2.42, 2.42, 2.42, 2.48]}, "guest_off_its_site_Å": 0.09, "largest_move_of_a_host_atom_Å": 0.59, "the_cell's_moment_μB": 0, "highest_filled_orbital": {"eV": -0.18, "percent_on_the_guest": 1}, "lowest_empty_orbital": {"eV": 4.82, "percent_on_the_guest": 1}}}}}, "structure": {"host": {"relaxed_in": "r²SCAN", "relaxed_by": "our DFT code", "cell": {"a": 3.235, "c": 5.212}, "sites": [["Zn", "2b", "1/3", "2/3", 0], ["O", "2b", "1/3", "2/3", 0.3796]], "starting_structure": "a measured one from the Crystallography Open Database"}, "defect_in_r²SCAN": {"supercell_vectors_Å": [[9.706, 0.0, 0.0], [4.853, 8.406, 0.0], [0.0, 0.0, 10.423]], "the_16_nearest_atoms_from_the_guest_by_charge_Å": {"+1": [["Zn", 0.0, 2.26, 0.88], ["Zn", 1.96, -1.13, 0.88], ["Zn", -1.96, -1.13, 0.88], ["Zn", 0.03, 0.02, -2.49], ["O", -1.64, -0.95, -2.64], ["O", -3.27, 0.01, 0.05], ["O", -1.63, -2.83, 0.05], ["O", -1.64, 2.83, 0.05], ["O", 1.63, -2.83, 0.05], ["O", 3.27, 0.01, 0.06], ["O", 1.64, 2.83, 0.05], ["O", 1.68, -0.95, -2.64], ["O", 0.02, 1.94, -2.64], ["Zn", 0.01, 0.01, 3.3], ["O", -1.64, -0.94, 2.77], ["O", 1.66, -0.94, 2.77]]}}}, "notes": {"on all the methods": ["Charges from +1 to −1 were calculated, in a supercell of 72 atoms whose images lie 9.7 Å apart. There, at one mean-value k-point, away from Γ, VASP relaxed 15 defect structures with PBEsol, and then, with r²SCAN, the best at each charge that the defect held. A relaxation stops, often at its first step in the second functional, once it is predicted to gain under 4 meV more in the first or 8 meV in the second (16 after its first step), and that gain is counted. One that runs out of steps may have up to 50 meV left. The size correction (after Kumagai and Oba) uses a static permittivity of 8.8 to 9.7 by axis. Of the structures in PBEsol, 4 began from random distortions, at a charge of +1. Where PBEsol left other forms near the best there, the lowest few were relaxed in r²SCAN too. That stage found no clearly lower state that is counted.", "At a charge of −1 the extra electrons spread widely from each of the search's usual starting structures that settled in PBEsol, whose conduction band lies too low. So four distorted starting structures were relaxed again at a k-point where that band lies 1.32 eV higher. None gave a settled structure with those electrons localised in the gap. A DX centre isn't ruled out.", "Only the nearest neighbours are listed, so longer bonds may be left out.", "Every value leaves out spin–orbit coupling, which in r²SCAN narrows the host's gap by 0.02 eV (2%).", "The host was relaxed with its symmetry kept. On a coarser k-mesh that both codes took, VASP's gap with the supercell's PAW files differs from our DFT code's in HSE06 by −0.058 eV (−2.3%), and in DD-RSH-CAM by −0.083 eV (−2.1%). The conduction-band bottom is set by our DFT code's gap, so depths below it from VASP's cells would change by as much against VASP's own.", "DD-RSH-CAM's share of exact exchange comes from the electronic permittivity in r²SCAN, and wasn't made self-consistent. Fitted to the screening in the random-phase approximation on r²SCAN's bands, its inverse range is 1.40 Å⁻¹.", "The search can still miss a lower structure. In 91 settled defects of a random sample, twelve further random starting structures at each charge that they held lowered the least energy at some Fermi level by over 0.1 eV in 11, in r²SCAN's first supercell. The median of those falls was 0.4 eV (17% of the gap), and the largest 1.9 eV. Counting unstable charges too, 27 of 424 states fell by over 0.1 eV. This record's values include no such further random structures.", "To scale any error here, 0.1 eV is 3.9% of this crystal's gap in HSE06. The tests and other runs of ours that the methods' notes cite mostly used earlier builds of the programs."], "on r²SCAN": ["Aligned by the mean electrostatic potential, HSE06's valence-band top lies 0.92 eV below r²SCAN's, and its conduction-band bottom 0.40 eV above r²SCAN's, whose gap is 1.23 eV with the supercell's settings. Unless it is said below, a deep level stays put while those edges move, so its depth changes by that edge's shift.", "With r²SCAN, VASP also relaxed the states that are stable or nearly so in a larger supercell, of 140 atoms whose images lie 12.4 Å apart, and corrected them likewise. That changed their energies by −0.18 eV at +1. The results include those changes, while the structures are the first cell's. Any other charge takes the change of the nearest one that was repeated. Counting from the valence-band top, the first cell alone gave (+1/0) shallow, about 0.034 eV from the conduction-band bottom by a hydrogen-like model. A still larger cell might move the formation energy by up to as much again, either way.", "The level (+1/0) is shallow: no deeper state of its electron was found by a search that began in PBEsol, and a hydrogen-like model with a calculated band mass of 0.2 free-electron masses binds it by roughly 0.034 eV.", "At a charge of +1, it has 4 Zn at 2.42 to 2.49 Å, where O had 4 Zn at 1.97 Å.", "Br₂ and O₂ are taken as no richer than at 1000 K and 1 bar, and all else is at 0 K. With the Fermi level less than 1.26 eV above the valence-band top its energy is below zero, so it would form until it had pushed the Fermi level back.", "The supercell's shape and volume were held, and the strain around this Br reaches its images, so the formation energies may be too high or too low.", "HSE06 often makes so wide a gap too narrow, by a few tenths of an eV or, in the widest, by over 2 eV, so levels may lie further from one edge or both than is given, and one just inside the true gap may be missed. The edges' error also passes into the formation energies of charged states, and of those with a shallow or localised carrier.", "The chemical potentials rest on energies at 0 K in r²SCAN, by our DFT code, of the elements, the host and any competing phases, each relaxed within its symmetry and searched for lower magnetic states in small cells. Those phases were picked from lists of known and predicted crystals by earlier calculations and learned potentials' estimates, so one may have been missed. Unmeasured cells that seem to be only the host with a little of the guest weren't counted."], "on HSE06": ["Our DFT code then relaxed the perfect cell and two of the defect's structures in HSE06, on the same lattice. The perfect cell's atoms moved by up to 0.01 Å, which gained 0.00 eV, and the defect's structures were given the same moves beforehand. The valence-band top and the gap of 2.54 eV are HSE06's by our DFT code for the crystal's own cell, whose atoms were relaxed likewise, but on a k-mesh and with its symmetry kept. That hardly changed the gap.", "At each structure's end our DFT code searched for a lower electronic state, with the net spin free. The atoms were held in that search, so it can miss a state that is lower only once they have moved. For the states that count it found none more than 0.03 eV lower.", "With r²SCAN, VASP also relaxed the states that are stable or nearly so in a larger supercell, of 140 atoms whose images lie 12.4 Å apart, and corrected them likewise. That changed their energies by −0.18 eV at +1. HSE06 wasn't run in that cell, and its energies at those charges are given the same changes. Any other charge takes the change of the nearest one that was repeated.", "As the Fermi level rises through the gap, the defect's charge goes from +1 to 0. (+1/0) is shallow: no deeper state of its electron was found, and a hydrogen-like model with a calculated band mass of 0.2 free-electron masses binds it by roughly 0.034 eV. No negative state was found to be stable in the gap.", "Counting from the valence-band top, the study from r²SCAN's energies, in the same gap, has (+1/0) shallow, about 0.034 eV from the conduction-band bottom by a hydrogen-like model.", "At a charge of +1, it has 4 Zn at 2.42 to 2.47 Å, where O had 4 Zn at 1.97 Å.", "In HSE06 some of the charge is in a band at a charge of 0, so that state is left out.", "The defect's own relaxation in HSE06 gained 0.01 eV at +1.", "These further numbers aren't settled. A state at a charge of 0 isn't counted, since some of the charge is in a band. If it is counted, then by HSE06's own states, at +1 and 0, (+1/0) lies 0.55 eV inside the conduction band. The energy of so spread an electron depends on the cell. At its one k-point, the perfect crystal's lowest empty level lies 0.87 eV above the conduction-band bottom, and the electron gains up to 0.15 eV by exchange with itself.", "A shallow level's depth isn't the hybrid's own, since the model takes the mass and permittivity that the study in r²SCAN used. HSE06 often makes so wide a gap too narrow, by a few tenths of an eV or, in the widest, by over 2 eV, so levels may lie further from one edge or both than is given, and one just inside the true gap may be missed."], "on DD-RSH-CAM": ["Our DFT code then relaxed the perfect cell and two of the defect's structures in DD-RSH-CAM, on the same lattice. The perfect cell's atoms moved by up to 0.01 Å, which gained 0.01 eV, and the defect's structures were given the same moves beforehand. The valence-band top and the gap of 3.94 eV are DD-RSH-CAM's by our DFT code for the crystal's own cell, whose atoms were relaxed likewise, but on a k-mesh and with its symmetry kept. That hardly changed the gap. DD-RSH-CAM's share of exact exchange falls from 100% at short range to 23% at long range, which is the inverse of the crystal's electronic permittivity, and is half way between at 0.3 Å.", "At each structure's end our DFT code searched for a lower electronic state, with the net spin free. The atoms were held in that search, so it can miss a state that is lower only once they have moved. For the states that count it found none more than 0.03 eV lower.", "With r²SCAN, VASP also relaxed the states that are stable or nearly so in a larger supercell, of 140 atoms whose images lie 12.4 Å apart, and corrected them likewise. That changed their energies by −0.18 eV at +1. DD-RSH-CAM wasn't run in that cell, and its energies at those charges are given the same changes. Any other charge takes the change of the nearest one that was repeated.", "As the Fermi level rises through the gap, the defect's charge goes from +1 to 0. (+1/0) is shallow: no deeper state of its electron was found, and a hydrogen-like model with a calculated band mass of 0.2 free-electron masses binds it by roughly 0.034 eV. No negative state was found to be stable in the gap.", "Counting from the valence-band top, the study from r²SCAN's energies, in HSE06's gap of 2.5 eV, has (+1/0) shallow, about 0.034 eV from the conduction-band bottom by a hydrogen-like model.", "At a charge of +1, it has 4 Zn at 2.42 to 2.48 Å, where O had 4 Zn at 1.97 Å.", "In DD-RSH-CAM some of the charge is in a band at a charge of 0, so that state is left out.", "The defect's own relaxation in DD-RSH-CAM gained 0.02 eV at +1.", "These further numbers aren't settled. A state at a charge of 0 isn't counted, since some of the charge is in a band. If it is counted, then by DD-RSH-CAM's own states, at +1 and 0, (+1/0) lies 0.26 eV inside the conduction band. The energy of so spread an electron depends on the cell. At its one k-point, the perfect crystal's lowest empty level lies 0.88 eV above the conduction-band bottom, and the electron gains up to 0.43 eV by exchange with itself.", "A shallow level's depth isn't the hybrid's own, since the model takes the mass and permittivity that the study in r²SCAN used. In our tests on oxides of Zn, Cd or main-group metals, DD-RSH-CAM's gap was usually wider than the measured one, in nine of them by 0.7 eV on average. So this gap may be too wide, and levels may lie nearer one edge or both than is given."]}, "run_times": ["HSE06 single point, with a search for lower states, in our DFT code (72 atoms): 217 s on 8 vCPUs (AMD EPYC).", "HSE06 relaxation, with a search for lower states, in our DFT code (72 atoms): 137 s on 8 vCPUs (AMD EPYC).", "HSE06 band edges of the host in our DFT code (4 atoms): 7 s on 16 vCPUs (AMD EPYC).", "HSE06 relaxation of the host's own cell in our DFT code (4 atoms): 24 s on 8 vCPUs (Intel Xeon).", "HSE06 band edges of the host in our DFT code (4 atoms): 31 s on 8 vCPUs (Intel Xeon).", "HSE06 relaxation, with a search for lower states, in our DFT code, 2 runs (72 atoms): 16 s each on one H200.", "DD-RSH-CAM single point, with a search for lower states, in our DFT code (72 atoms): 311 s on 8 vCPUs (AMD EPYC).", "DD-RSH-CAM relaxation, with a search for lower states, in our DFT code (72 atoms): 222 s on 8 vCPUs (AMD EPYC).", "DD-RSH-CAM band edges of the host in our DFT code (4 atoms): 9 s on 16 vCPUs (AMD EPYC).", "DD-RSH-CAM relaxation of the host's own cell in our DFT code (4 atoms): 46 s on 8 vCPUs (Intel Xeon).", "DD-RSH-CAM band edges of the host in our DFT code (4 atoms): 44 s on 8 vCPUs (Intel Xeon).", "DD-RSH-CAM relaxation, with a search for lower states, in our DFT code (72 atoms): 26 s on one H100.", "DD-RSH-CAM relaxation, with a search for lower states, in our DFT code (72 atoms): 22 s on one H200.", "HSE06 single point of a reference in our DFT code, 2 runs (2 to 4 atoms): 10 to 15 s each on 8 vCPUs (AMD EPYC).", "r²SCAN single point, with a search for lower states, in our DFT code, 2 runs (72 atoms): 30 to 50 s each on 8 vCPUs (AMD EPYC).", "r²SCAN single point of a reference in our DFT code, 2 runs (2 to 4 atoms): 4 to 9 s each on 8 vCPUs (AMD EPYC, Intel Xeon)."]}